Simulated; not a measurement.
{"formula": "La2CoInSn", "space_group": "P4/mmm", "property": "relaxed structure and formation energy", "method": {"name": "r²SCAN", "program": "dft", "known_error": "On alloys and other crystals with few anions or none in our tests, it missed measured formation enthalpies by 0.05 eV per atom and volumes by 1.5% on average. Its competing phases and elements may have used any of our builds. Put on one zero, their energies agreed within 0.13 meV per atom in nine of ten, but about one magnetic run in fifty ended in another state."}, "notes": ["A learned potential took the relaxation's first steps, and DFT finished it. No distortion of lower symmetry was looked for, except any that an order of spins or orbitals brings, so the crystal may be unstable against one.", "The values with spin–orbit coupling rest on a further run, with no atom moved. All the others leave it out.", "The hull is built from a list of measured and predicted phases of these elements, in the same method. Most of those were relaxed by a learned potential and then loosely by DFT, which in a few left the potential's cell as it was.", "In our tests the cohesive energies of 22 transition metals missed by 0.4 eV per atom on average, and a compound carries its elements' errors in proportion.", "The states at the Fermi level are averaged over about 0.1 eV.", "Our list of phases has no other structure of this formula, so none was compared.", "r²SCAN puts the magnetic metals Cr, Fe and Co too low in energy beside many of their compounds, so one that has been made can seem unstable, most of all where that element is among its competing phases. In our tests, the formation energies of CoSb, Co₂P, Zr₂Co, HfCo₂, FeGe, FeSi and Cr₃Si lay about 0.1 to 0.2 eV per atom above measured ones, but those of Pt's alloys with Cr or Fe (CrPt₃, FePt, FePt₃ and Fe₃Pt) lay about as far below. r²SCAN puts grey tin, the reference for Sn, about 0.1 eV per atom too far below white tin, the metal (against the real difference in Mehl et al., arXiv:2010.07168). So a metal's formation energy can be about 0.1 eV too high for each Sn atom, as our fit to measured intermetallics also finds, with a wide scatter. That changes its energy above the hull only where elemental Sn is a competing phase."], "values": {"formation_energy_eV_per_atom": -0.501, "energy_above_hull_meV_per_atom": 160, "cohesive_energy_eV_per_atom": 4.15, "band_gap_eV": 0.0, "states_at_fermi_level_per_eV_per_atom": 0.58, "unenhanced_sommerfeld_coefficient_mJ_per_K2_per_mol_of_atoms": 1.38, "density_g_per_cm3": 7.02, "volume_Å3_per_atom": 27.0, "magnetic_order": "none", "formation_energy_with_spin_orbit_eV_per_atom": -0.504, "band_gap_with_spin_orbit_eV": 0.0, "states_at_fermi_level_with_spin_orbit_per_eV_per_atom": 0.59, "dimensions_of_bonding": 3, "is_polar": false, "nearest_neighbours_Å": {"Co–In": 2.48, "La–Co": 2.61, "La–Sn": 3.6}, "neighbours": {"La": "2 Co at 2.61 Å (180° apart), 4 In at 3.60 Å, 4 Sn at 3.60 Å and 4 La at 3.69 Å", "Co": "2 In at 2.48 Å and 4 La at 2.61 Å", "In": "2 Co at 2.48 Å (180° apart), 8 La at 3.60 Å and 4 Sn at 3.69 Å", "Sn": "8 La at 3.60 Å and 4 In at 3.69 Å [cuboctahedron]"}, "lowest_mixture_of_other_formulas": [{"formula": "La4Sn3", "space_group": "I-43d", "share_of_atoms": 0.467, "formation_energy_eV_per_atom": -0.931, "structure_is_by_analogy": true}, {"formula": "La3In5", "space_group": "Cmcm", "share_of_atoms": 0.267, "formation_energy_eV_per_atom": -0.686, "structure_is_by_analogy": true}, {"formula": "Co", "share_of_atoms": 0.2}, {"formula": "LaIn", "space_group": "I4/mmm", "share_of_atoms": 0.067, "formation_energy_eV_per_atom": -0.66, "structure_is_from": "our own calculations"}], "energy_above_that_mixture_meV_per_atom": 160}, "structure": {"cell": {"a": 5.213, "c": 4.967}, "sites": [["La", "2e", 0, 0.5, 0.5], ["Co", "1b", 0, 0, 0.5], ["In", "1a", 0, 0, 0], ["Sn", "1c", 0.5, 0.5, 0]], "relaxed_in": "r²SCAN", "before_relaxation": {"source": "a calculated one from the Alexandria database", "space_group": "P4/mmm", "cell": {"a": 5.234, "c": 4.994}, "sites": [["La", "2e", 0, 0.5, 0.5], ["Co", "1b", 0, 0, 0.5], ["In", "1a", 0, 0, 0], ["Sn", "1c", 0.5, 0.5, 0]]}}, "notes_on_the_results": {"notes": ["The formation energy is relative to double hcp La, ferromagnetic fcc Co (lower in r²SCAN than its usual form), tetragonal In and grey Sn.", "No lower state came from starting with parallel or opposed spins."]}, "run_times": {"relaxation_and_ground_state": ["The learned potential PET-OMat, first guess at the structure, which DFT may not use (5 atoms): 8 s on 4 vCPUs (AMD EPYC).", "r²SCAN single point, 11 runs: from 7 s (5 atoms, 250 k-points, light settings) to 35 s (10 atoms, 128 k-points, spin-polarised, light settings) on 4 vCPUs, summing to 2.7 min.", "r²SCAN relaxation (5 atoms, 250 k-points, 5 steps): 14 s on 4 vCPUs (AMD EPYC).", "r²SCAN single point with band energies (5 atoms, 320 k-points, bands at 168 k-points): 13 s on 4 vCPUs (AMD EPYC).", "r²SCAN single point with density of states (5 atoms, 128 k-points, 1,024-point k-mesh for the density of states): 11 s on 4 vCPUs (AMD EPYC).", "r²SCAN+SOC single point with density of states (5 atoms, 128 k-points, 1,024-point k-mesh for the density of states): 17 s on 16 vCPUs (AMD EPYC).", "Together these used 19 vCPU-minutes."]}}